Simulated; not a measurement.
{"property": "XPS core-level shifts at a defect", "host": "quartz-type GeO₂", "formula": "GeO2", "space_group": "P3_121", "defect": "Si on a site of Ge", "symbol": "Si_Ge(0)", "charge": 0, "series": ["Core-level shifts of the host's atoms around a guest on a site of Ge in quartz-type GeO₂"], "method": "Every value is calculated by DFT, and not measured, in the plane-wave PAW program VASP 6.6.1. The cell has 126 sites, on a lattice from r²SCAN in our DFT code, with one mean-value k-point, a cutoff of 410 eV, a finer grid for the density than usual and the PAW files Ge_d_GW, O and Si_GW. The start is the lowest state of this charge in an earlier search of many sites, shapes and spins, in r²SCAN and HSE06. Its relaxation is in the meta-GGA r²SCAN, as a closed shell. That state's bonds, charges and core levels are used to choose at most three atoms, within 5.5 Å of the defect. On that structure, r²SCAN, the screened hybrid HSE06 and the GGA PBEsol give each one's binding energy as the difference of two total energies (ΔSCF), without and with a whole core hole. Its electron leaves the cell, the valence electrons relax, and the atoms and the other core electrons are held. The hole has no spin, and there is no spin–orbit coupling. Such an energy holds a constant of the PAW file, so only its shift is given, from a reference in the same supercell. Our own code aligns each cell with the perfect one by its far atoms' core levels, and takes out the potential of a charged defect's images, as Kumagai and Oba's point charges (Phys. Rev. B 89, 195205) in the crystal's calculated static permittivity. Bader charges are from critic2, with the smooth valence density summed in the whole density's basins, so they can differ from all-electron ones. The warm-ups start from neutral atoms' density, which in a charged cell draws a harmless warning from VASP's mixer (BRMIX).", "definitions": "A positive shift is to a higher binding energy. It's that between two peaks of one sample, with one Fermi level, in the limit of few defects. A defect that moves the Fermi level also moves all the peaks together, which isn't counted. A charged defect's own potential is counted, with no screening by free carriers or by a nearby defect of the other sign. The initial-state part is from the Kohn–Sham core level in the ground state, and the screening part is the rest, which is negative where the electrons screen the hole better than at the reference. The final state is the one that an SCF with a closed shell reached, and there are no satellites, widths or intensities. Few atoms lie beside a dilute defect, so a shift doesn't show that its peak could be seen. A small v is a vacancy.", "lab_check": "This method missed its lab check, whose mark was a mean miss of 25%. On 36 shifts of a host's atom with one or two known bonds changed, r²SCAN's mean miss was 0.63 eV, or 56% of the measured shifts' mean size (59% in HSE06 and 52% in PBEsol). Of the 34 that were measured at 0.3 eV or more, it gave 33 the right sign and 1 almost no shift, but it gave the smaller shift of Si–H in silicon the wrong sign. All are lines of O, C, Si, Ge or As, so no metal's line was checked, and none was measured at a lone defect in a bulk crystal. They are of the same bond at a surface, at an interface or in a film, where its strain, screening and charge differ. Our shift was too large in 13 of the 14 where our defect was charged (mostly O–H), and too small in 15 of the 22 where it was neutral. On 6 shifts between two forms of a guest, mostly in heavily doped or implanted samples, r²SCAN's mean miss was 2.55 eV (89%), with every sign right. Most of that miss is from two shifts in SiO₂ between forms of opposite charge, which it made about 2.5 times too large.", "known_error": "In our tests in r²SCAN, a cell about twice as large moved 35 shifts at 16 charged defects by a mean 0.02 eV (1.5% of their mean size) and at most 0.08, and 12 shifts at 6 neutral ones by a mean 0.04 eV (6%) and at most 0.15, at a deep defect in silicon. A cutoff of 600 eV with harder PAW files for the light elements moved 20 shifts by a mean 0.01 eV (0.7%). Like atoms' core levels in the perfect cells differ by up to 0.04 eV, and mostly by under 0.01, so a shift of under 0.1 eV means little. Searching 61 defects again, with three times the random moves, found a lower state at 7 of their 183 stable charges (4%).", "notes": ["Si's own line isn't given, as this defect is the reference for Si's other forms in this crystal."], "lines": [{"line": "O 1s", "atom": "O5", "which": "the O whose bonds the defect changes most, or one of several such, which is on or near a site of its own, 1.6 Å from the nearest part of the defect", "neighbours_in_r²SCAN": "1 Si at 1.63 Å and 1 Ge at 1.74 Å", "Bader_charge_in_r²SCAN_e": -1.45, "against": "the line of O in the perfect crystal", "shift_eV": {"r²SCAN": 0.14, "HSE06": 0.11, "PBEsol": 0.12}, "agreement_between_methods": "The three methods agree on the sign. They span 0.03 eV, or 24% of their mean size.", "parts_in_r²SCAN_eV": {"initial_state": -0.25, "screening": 0.39}, "alignment_and_images_included_in_r²SCAN_eV": 0.01, "reference_sites_in_r²SCAN": [{"neighbours": "2 Ge at 1.75 to 1.76 Å", "Bader_charge_e": -1.26}]}, {"line": "Ge 2p", "atom": "Ge8", "which": "of the Ge at and around the defect, the one with the largest initial-state shift, which is on or near a site of its own, 3.1 Å from the nearest part of the defect", "neighbours_in_r²SCAN": "4 O at 1.74 to 1.76 Å", "Bader_charge_in_r²SCAN_e": 2.53, "against": "the line of Ge in the perfect crystal", "shift_eV": {"r²SCAN": 0.07, "HSE06": 0.07, "PBEsol": 0.07}, "agreement_between_methods": "The three methods agree that it's within 0.1 eV of zero. They span 0.00 eV.", "parts_in_r²SCAN_eV": {"initial_state": 0.02, "screening": 0.05}, "alignment_and_images_included_in_r²SCAN_eV": 0.01, "reference_sites_in_r²SCAN": [{"neighbours": "4 O at 1.75 to 1.76 Å", "Bader_charge_e": 2.52}]}], "structure_in_r²SCAN": {"shape": "One Si lies on a 4-fold site of Ge, with 4 O at 1.63 Å.", "largest_force_eV_per_Å": 0.03, "triplet_above_the_closed_shell_at_this_structure_and_k_point_eV": 4.55, "nearest_and_most_shifted_atoms": {"columns": "atom, x, y and z (Å from the defect's middle), Bader charge (e), and initial-state shift (eV; Ge 2p and O 1s) from its own site in the perfect crystal, or for one of the defect's own atoms from its reference", "rows": ["Si1 0.000 0.000 0.000 +3.24 –", "O2 1.532 0.209 -0.504 -1.45 -0.26", "O3 -0.585 1.431 0.505 -1.45 -0.25", "O4 -0.099 -1.019 1.269 -1.45 -0.25", "O5 -0.829 -0.590 -1.274 -1.45 -0.25", "Ge6 -1.582 1.912 1.861 +2.54 +0.02", "Ge7 2.446 -0.409 -1.863 +2.54 +0.02", "Ge8 0.885 -2.336 1.850 +2.53 +0.02", "Ge9 -2.461 -0.398 -1.857 +2.53 +0.02", "O10 1.913 -2.749 0.490 -1.26 -0.05", "O11 -3.336 0.285 -0.498 -1.26 -0.05", "O12 -0.604 2.355 -2.394 -1.26 -0.02", "O13 2.341 0.660 2.398 -1.26 -0.03", "O14 1.864 -1.967 -2.406 -1.26 -0.03", "O15 -2.648 0.632 2.396 -1.26 -0.04", "O16 -0.578 2.322 3.244 -1.26 -0.01"]}, "primitive_cell_Å": ["4.9873 0.0000 0.0000", "-2.4936 4.3191 0.0000", "0.0000 0.0000 5.6746"], "supercell_matrix": [[0, 1, -2], [2, -1, 0], [-3, -2, 0]], "nearest_image_Å": 12.4}, "run_times": ["r²SCAN relaxation in VASP, with core levels and a triplet's single point (126 atoms): 1,317 s on 16 vCPUs (AMD EPYC).", "r²SCAN relaxation of the perfect cell in VASP, with core levels (126 atoms): 855 s on 16 vCPUs (AMD EPYC).", "r²SCAN single point in VASP, and its Bader charges in critic2, 2 runs (126 atoms): 501 to 512 s each on 16 vCPUs (AMD EPYC).", "r²SCAN single points without a core hole and with each, in VASP, from a semilocal warm-up, 3 runs (126 atoms): 599 to 862 s each on 16 vCPUs (AMD EPYC).", "HSE06 single point without a core hole, in VASP, from a semilocal warm-up, 2 runs (126 atoms): 973 to 1,327 s each on 16 vCPUs (AMD EPYC, Intel Xeon).", "HSE06 single point with a core hole, in VASP, from a semilocal warm-up, 4 runs (126 atoms): 1,197 to 1,738 s each on 16 vCPUs (AMD EPYC, Intel Xeon).", "PBEsol single points without a core hole and with each, in VASP, from a semilocal warm-up, 3 runs (126 atoms): 282 to 525 s each on 16 vCPUs (AMD EPYC).", "PBEsol single point without a core hole, in VASP, from a semilocal warm-up (126 atoms): 123 s on 16 vCPUs (AMD EPYC)."]}